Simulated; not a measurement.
{"formula": "YIn4Br7", "space_group": "C2/m", "property": "band gap", "method": {"name": "HSE06, without phonons or spin–orbit coupling, but for the values that name the coupling", "program": "dft", "known_error": "In our tests on 31 oxides and halides of Zn, Cd, Ga, In, Ge, Sn or Sb, HSE06's gap was nearly always narrower than the measured one, by 0.55 eV on average."}, "notes": ["HSE06's band edges were sought on its k-mesh, at points where the ground state's bands lie at or near their edges, and where its own levels pointed to a narrower gap. So a place that symmetry doesn't fix is usually taken from those bands, and is only rough.", "Coordinates of k are in the reciprocal axes of the conventional cell."], "values": {"band_gap_eV": 2.6, "gap_type": "indirect", "valence_top_at": "near k = (0, 0.44, 0)", "conduction_bottom_at": "zone-boundary point k = (0, 0, 0.5)", "least_direct_gap_eV": 2.97, "least_direct_gap_at": "zone-boundary point k = (1, 0, 0)", "band_gap_with_spin_orbit_eV": 2.57}, "structure": {"cell": {"a": 20.14, "b": 5.493, "c": 7.529, "beta": 105.64}, "sites": [["Y", "2a", 0, 0, 0], ["In", "4i", 0.302, 0, 0.7702], ["In", "4i", 0.4204, 0, 0.3653], ["Br", "2b", 0, 0.5, 0], ["Br", "4i", 0.0801, 0, 0.3614], ["Br", "4i", 0.1217, 0, 0.8889], ["Br", "4i", 0.2757, 0, 0.3487]], "relaxed_in": "r²SCAN+rVV10", "starting_structure": "a calculated one from the Alexandria database"}, "ground_state": {"method": "r²SCAN+rVV10", "program": "dft", "energy_above_hull_meV_per_atom": 52, "band_gap_eV": 2.19, "magnetic_order": "none"}, "notes_on_the_results": {"notes": ["The gap with spin–orbit coupling is HSE06's, less the 0.03 eV that the coupling takes from the gap in r²SCAN on this structure."]}, "run_times": {"this_property": ["HSE06 single point with band energies (12 atoms, 36 k-points, bands at 4 k-points): 41 s on 16 vCPUs (Intel Xeon).", "r²SCAN single point (12 atoms, 24 k-points): 6 s on 4 vCPUs (Intel Xeon).", "r²SCAN single point (12 atoms, 120 k-points): 6 s on 16 vCPUs (Intel Xeon).", "r²SCAN single point with band energies (12 atoms, 24 k-points, bands at 67 k-points): 12 s on 16 vCPUs (Intel Xeon).", "r²SCAN single point with band energies (12 atoms, 24 k-points, bands at 20 k-points): 10 s on 4 vCPUs (Intel Xeon).", "r²SCAN+SOC single point with band energies (12 atoms, 24 k-points, with a search for the band edges over many further k-points): 21 s on 16 vCPUs (Intel Xeon).", "Together these used 22 vCPU-minutes.", "Of these, the runs added for a study of the band edges with spin–orbit coupling (methods run: r²SCAN, r²SCAN+SOC) used 11 vCPU-minutes.", "A calculation may also rest on runs that weren't added for it."]}}